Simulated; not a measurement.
{"title": "Ligand's removal by adsorbed hydrogen, on bare Ir(111): first C₂H₆ dissociates at a bond to H; and in this step the two parts join again and leave", "sort": "ligand's removal by adsorbed hydrogen", "process": "Steps of this sort occur in the reducing step of a metal's deposition. These molecules and this surface are one of many combinations that were calculated for comparison, and need not be a working process.", "equation": "Et* + H* → C₂H₆", "notation": "A star marks what is bound to the surface.", "surface": "bare Ir(111), carrying the product of C₂H₆ → Et* + H*", "molecules": ["C₂H₆, ethane"], "series": [{"series": "on several surfaces: first C₂H₆ dissociates at a bond to H; and in this step the two parts join again and leave", "what_changes": "the surface", "here": "bare Ir(111)"}, {"series": "on bare Ir(111): first HL dissociates at a bond to H; and in this step the two parts join again and leave", "what_changes": "the ligand L", "here": "Et"}], "method": {"slab": "The slab was cut from the bulk crystal, with 4 atomic layers. The lowest 2 are held at the bulk's places. The cell has r²SCAN+rVV10's own lattice constants. For this record DFT relaxed all but the 32 held atoms of the slab's 72 (Ir₆₄C₂H₆), in a periodic cell of 10.84 by 10.84 Å at 120° (1.02 nm²) that is 25 Å high.", "dft": "Plane-wave PAW DFT in our DFT code, with a cutoff of 570 eV (around which the plane waves fade out), a 3×3 mesh of k-points shifted from Γ by 0.5 and 0.5 of a step, Gaussian smearing of 0.2 eV and a dipole correction. Each gas is one molecule in a box, at the same cutoff. Structures were converged on r²SCAN+rVV10's own forces, to 0.03 eV/Å unless a doubt says otherwise, by our optimiser, in which a learned potential only chooses the next point. Each energy is then a single point with a search for lower electronic states, magnetic ones included. The values in rev-vdW-DF2 and RPBE are such single points on r²SCAN+rVV10's structures, and not those methods' own minima or saddles. RPBE has no dispersion term, so can put a state that dispersion binds, as it does a large adsorbed molecule, far too high.", "search": "Paths were searched with the potential PET-MAD (PET-MAD-S 1.6, learned from r²SCAN without spin), with D3(BJ) added. From 1 choice of reacting atoms it relaxed 211 poses with the bonds half made, tried to climb from 23 of them to saddles, and drove the bonds from 20 other starts, and found 43 paths, repeats included. A second learned potential made 137 further searches for saddles. 3 of the lowest paths were then tried in DFT. The record gives one that runs downhill from the gas if there is one, and otherwise the lowest, preferring those without side reactions. Each saddle has a negative curvature in DFT, and was followed down on both sides. A lower path, or another reaction altogether, may exist.", "zero_point_terms": "They are harmonic, from the vibrations of 10 atoms at and around the reacting bonds, with all the others held. Each is for r²SCAN+rVV10's own states, and needn't suit a method whose value is between others.", "warnings": "The optimiser's points go through the program's interface for dynamics, which can warn of a trajectory's energy whenever the search jumps to an unrelated structure. A real change of electronic state at a given structure shows against its single point, and is then listed as a doubt."}, "known_errors": ["Too few measurements were found to check this sort of step. Against the barrier to H₂'s desorption from Cu(111), derived from experiments, r²SCAN+rVV10 was 0.10 eV too high (11% of its size). On the same structures the error was 0.01 eV (1%) in rev-vdW-DF2, 0.01 eV (1%) in RPBE.", "In 97 random steps of this kind, searched with one potential, a second search with twice the tries found a path more than 0.1 eV lower, or one with no barrier, in 16, where barriers averaged 0.9 eV. Three slower ones hadn't ended, and neither search can find a mechanism that wasn't among its routes.", "On our structures, mostly of non-metals, VASP's single points repeated 133 of r²SCAN+rVV10's barriers to 0.008 eV on average (1% of their mean size), and 159 reaction energies to 0.012 eV (1%). A finer k-mesh moved such values by under 0.01 eV on average (under 1%), and by 0.17 eV at most.", "Energies are electronic ones, extrapolated to no smearing, with no zero-point, thermal or entropy terms and no spin–orbit coupling. They hold for this slab and coverage, and the slab's size wasn't varied for this case."], "reacting_bonds": {"site_and_mechanism": "from neighbouring sites", "bonds_to_form": ["H67–C65"], "bonds_free_to_break_or_stay": ["H67–Ir52", "C65–Ir51"]}, "outcome": "One saddle was found on the path.", "values": [{"quantity": "barrier", "definition": "The energy of the saddle less that of the surface before the step. The path itself starts 0.15 eV above the latter, and no barrier between those two was calculated.", "eV": {"r²SCAN+rVV10": 0.67, "rev-vdW-DF2": 0.64, "RPBE": 0.58}, "agreement": "The slab's 2 methods with dispersion span 0.03 eV, or 4% of r²SCAN+rVV10's value.", "zero_point_term_to_add_eV": {"r²SCAN+rVV10": -0.03}}, {"quantity": "reverse barrier", "definition": "The energy of the saddle less that of the path's end.", "eV": {"rev-vdW-DF2": 0.62, "RPBE": 0.88}, "zero_point_term_to_add_eV": {"r²SCAN+rVV10": -0.11}}, {"quantity": "reaction energy", "definition": "The energy of the products apart less that of the surface before the step. It's negative where the step releases energy. The surface after was relaxed from this path's end, and may not be in its lowest form.", "eV": {"rev-vdW-DF2": 0.27, "RPBE": -0.57}, "zero_point_term_to_add_eV": {"r²SCAN+rVV10": 0.09}}, {"quantity": "reaction energy before anything leaves", "definition": "The energy of the path's end less that of the surface before the step.", "eV": {"rev-vdW-DF2": 0.02, "RPBE": -0.3}, "zero_point_term_to_add_eV": {"r²SCAN+rVV10": 0.08}}, {"quantity": "desorption energy of what leaves", "definition": "The energy of the products apart less that of the path's end. It includes the surface's relaxation afterwards, and no barrier to it was searched for.", "eV": {"r²SCAN+rVV10": 0.35, "rev-vdW-DF2": 0.25, "RPBE": -0.27}, "agreement": "The slab's 2 methods with dispersion agree on the sign, and span 0.10 eV, or 29% of r²SCAN+rVV10's value. RPBE, without dispersion, has the opposite sign to r²SCAN+rVV10.", "zero_point_term_to_add_eV": {"r²SCAN+rVV10": 0.01}}], "rate_constants": {"about": "log₁₀ of rates in s⁻¹ over one saddle at one site, by harmonic transition-state theory. Each takes its method's energies, and r²SCAN+rVV10's quantum vibrations of the atoms that the zero-point terms cover, with those under 50 cm⁻¹ raised to that. The spread is that of the methods with dispersion. It isn't the whole error, since tunnelling, other paths, anharmonic motion and the other atoms' entropy are left out. None is given where a barrier is too low for the theory, or from a molecule that the method binds by under 3kT. They haven't been checked against measurements, and aren't rates of growth or etching.", "tables": [{"of": "From the surface before the step over the saddle.", "rates": [{"celsius": 100, "log10_per_second": {"r²SCAN+rVV10": 4.4, "rev-vdW-DF2": 4.8, "RPBE": 5.6}, "spread_in_decades": 0.4}, {"celsius": 200, "log10_per_second": {"r²SCAN+rVV10": 6.3, "rev-vdW-DF2": 6.6, "RPBE": 7.2}, "spread_in_decades": 0.3}, {"celsius": 300, "log10_per_second": {"r²SCAN+rVV10": 7.5, "rev-vdW-DF2": 7.8, "RPBE": 8.3}, "spread_in_decades": 0.3}, {"celsius": 400, "log10_per_second": {"r²SCAN+rVV10": 8.4, "rev-vdW-DF2": 8.6, "RPBE": 9.0}, "spread_in_decades": 0.2}]}, {"of": "Backwards from the path's end over the saddle. The molecule can desorb instead, so this doesn't rank gases by how readily they react.", "rates": [{"celsius": 100, "log10_per_second": {"r²SCAN+rVV10": 5.8, "rev-vdW-DF2": 4.9, "RPBE": null}, "spread_in_decades": 0.9}, {"celsius": 200, "log10_per_second": {"r²SCAN+rVV10": 7.1, "rev-vdW-DF2": 6.4, "RPBE": null}, "spread_in_decades": 0.7}, {"celsius": 300, "log10_per_second": {"r²SCAN+rVV10": 7.9, "rev-vdW-DF2": 7.3, "RPBE": null}, "spread_in_decades": 0.6}, {"celsius": 400, "log10_per_second": {"r²SCAN+rVV10": 8.5, "rev-vdW-DF2": 8.0, "RPBE": null}, "spread_in_decades": 0.5}]}]}, "notes": ["A separate search over sites and conformers found no product of this equation alone that lies more than 0.05 eV below this path's."], "states": {"about": "All of these are r²SCAN+rVV10's, unless a key names another method. An atom's number is its place in the cell, and a bonded neighbour is any atom within about 1.3 times the sum of the covalent radii, which at a saddle can be a mere contact. Energies count from the surface before the step, with any arriving gas far away. An imaginary wavenumber is from DFT's curvature along a direction that the optimiser's model gave, so its size is a lower limit. Where a molecule has no bound empty level, its LUMO is a state of its box. A d band's centre is taken from 10 eV below the Fermi level to 5 eV above. The dipole is the whole cell's, and is positive where its positive end is on top.", "in_order": [{"state": "the surface before the step", "is": "a minimum", "energy_eV": 0.0, "lengths_Å": {"H67–C65": 2.96, "H67–Ir52": 1.59, "C65–Ir51": 2.12}, "bonded_neighbours_Å": {"Ir51": "C65 2.12, 9 Ir at 2.71 to 2.77", "Ir52": "H67 1.59, 9 Ir at 2.71 to 2.75", "C65": "H69 1.09, H68 1.09, C66 1.51, Ir51 2.12", "H67": "Ir52 1.59"}, "bader_charges_e": {"Ir51": 0.09, "Ir52": -0.01, "C65": -0.1, "H67": -0.07}, "work_function_eV": 5.23, "d_band_centres_from_the_fermi_level_eV": {"Ir51": -2.36, "Ir52": -2.56}, "dipole_e_Å": 0.24}, {"state": "the path's start", "is": "a minimum", "energy_eV": 0.15, "lengths_Å": {"H67–C65": 2.42, "H67–Ir52": 1.85, "C65–Ir51": 2.14}, "other_bonds_since_the_reactants": "Ir51–H67 and Ir56–H67 formed"}, {"state": "the saddle", "is": "a saddle", "energy_eV": 0.67, "lengths_Å": {"H67–C65": 1.52, "H67–Ir52": 2.23, "C65–Ir51": 2.28}, "angles_deg": {"Ir52–H67–C65": 178, "Ir51–C65–H67": 46}, "imaginary_wavenumber_per_cm": 899, "bonded_neighbours_Å": {"Ir51": "H67 1.64, C65 2.28, 9 Ir at 2.73 to 2.81", "Ir52": "9 Ir at 2.67 to 2.75", "C65": "H69 1.09, H68 1.09, C66 1.51, Ir51 2.28", "H67": "Ir51 1.64"}, "bader_charges_e": {"Ir51": 0.03, "Ir52": -0.08, "H67": 0.05}, "work_function_eV": 4.97, "dipole_e_Å": 0.38}, {"state": "the path's end", "is": "a minimum", "lengths_Å": {"H67–C65": 1.11, "H67–Ir52": 3.57, "C65–Ir51": 3.36}, "bonded_neighbours_Å": {"Ir51": "9 Ir at 2.68 to 2.72", "Ir52": "9 Ir at 2.68 to 2.71", "C65": "H69 1.09, H68 1.09, H67 1.11, C66 1.51", "H67": "C65 1.11"}, "bader_charges_e": {"Ir51": -0.05, "Ir52": -0.08, "C65": 0.04, "H67": -0.03}, "work_function_eV": 5.25, "dipole_e_Å": 0.22}, {"state": "the surface after the step", "is": "a minimum", "bonded_neighbours_Å": {"Ir51": "9 Ir at 2.68 to 2.71", "Ir52": "9 Ir at 2.68 to 2.71"}, "bader_charges_e": {"Ir51": -0.07, "Ir52": -0.07}, "work_function_eV": 5.63, "dipole_e_Å": 0.01}, {"state": "the leaving gas", "is": "a molecule of C₂H₆", "lengths_Å": {"H67–C65": 1.09}, "bonded_neighbours_Å": {"C65": "H68 1.09, H67 1.09, H69 1.09, C66 1.52", "H67": "C65 1.09"}, "bader_charges_e": {"C65": 0.06, "H67": -0.02}, "homo_lumo_gap_eV": {"r²SCAN+rVV10": 8.37}}]}, "structures": {"about": "Positions in Å of the reacting groups and the atoms that hold them, with the vacuum along +z. The slab is periodic in its plane, so two bonded atoms may be printed a cell apart. The minima and saddles are r²SCAN+rVV10's.", "the path's start": "Ir51 2.72 1.50 12.76; Ir52 1.32 3.94 12.59; Ir56 4.10 3.94 12.59; C65 2.73 1.15 14.87; C66 3.95 1.70 15.59; H67 2.71 3.20 13.57; H68 1.81 1.62 15.23; H69 2.65 0.08 15.03; H70 4.03 2.79 15.50; H71 4.88 1.27 15.21; H72 3.89 1.46 16.66", "the saddle": "Ir51 2.72 1.56 12.73; Ir52 1.34 3.94 12.58; Ir56 4.09 3.94 12.56; C65 2.75 1.45 15.00; C66 3.97 2.10 15.63; H67 2.19 2.44 14.00; H68 1.83 1.75 15.51; H69 2.78 0.37 15.02; H70 3.98 3.18 15.48; H71 4.90 1.69 15.22; H72 3.96 1.90 16.71", "the path's end": "Ir51 2.71 1.57 12.58; Ir52 1.35 3.92 12.57; Ir56 4.07 3.92 12.57; C65 3.28 1.38 15.89; C66 4.71 1.88 15.90; H67 2.76 1.67 14.96; H68 2.69 1.80 16.70; H69 3.22 0.29 15.95; H70 4.76 2.96 15.80; H71 5.29 1.44 15.06; H72 5.23 1.59 16.82"}, "run_times": ["search for the lowest product with the learned potential PET-MAD and D3(BJ), 2 runs (72 atoms): 74 to 381 s each on 16 vCPUs (AMD EPYC).", "first guesses at the step's saddles with the learned potential PET-MAD and D3(BJ), 2 runs (72 atoms): 189 to 442 s each on 16 vCPUs (AMD EPYC, Intel Xeon).", "relaxations with a learned potential, and not DFT, 2 runs (64 to 72 atoms): 3 to 39 s each on one shared H100.", "checks of the proposed structures with the learned potential PET-MAD and D3(BJ), 3 runs (72 atoms): 18 to 48 s each on 8 vCPUs (AMD EPYC, Intel Xeon).", "r²SCAN+rVV10 relaxation in our DFT code, with the learned potential PET-MAD choosing the steps, 9 runs (64 to 72 atoms): 104 to 453 s each on 16 vCPUs (AMD EPYC, AMD EPYC 9755, Intel Xeon).", "r²SCAN+rVV10 single point in our DFT code, with a search for lower electronic states, 12 runs (64 to 72 atoms): 474 to 2,150 s each on 16 vCPUs (AMD EPYC, Intel Xeon).", "r²SCAN+rVV10 relaxation of a molecule in our DFT code, with the learned potential PET-MAD choosing the steps, 2 runs (8 atoms): 21 to 54 s each on 8 vCPUs (Intel Xeon).", "r²SCAN+rVV10 single point of a molecule in our DFT code, with a search for lower electronic states, 2 runs (8 atoms): 25 to 70 s each on 8 vCPUs (AMD EPYC, Intel Xeon).", "search for the step's paths with the learned potential PET-MAD and D3(BJ) (72 atoms): 996 s on 16 vCPUs (AMD EPYC).", "searches for saddles and their ends with a learned potential, and not DFT, 3 runs (72 atoms): 8 to 63 s each on one shared H100.", "turning groups about their bonds, with no energies: 2 s on 4 vCPUs (AMD EPYC).", "r²SCAN+rVV10 search for saddles and their ends in our DFT code, with the learned potential PET-MAD choosing the steps (72 atoms): 2,721 s on 16 vCPUs (Intel Xeon).", "rev-vdW-DF2 single point of a molecule in our DFT code, with a search for lower electronic states (8 atoms): 31 s on 8 vCPUs (Intel Xeon).", "RPBE single point of a molecule in our DFT code, with a search for lower electronic states (8 atoms): 17 s on 8 vCPUs (Intel Xeon).", "rev-vdW-DF2 single point in our DFT code, with a search for lower electronic states (72 atoms): 369 s on 16 vCPUs (AMD EPYC).", "RPBE single point in our DFT code, with a search for lower electronic states (72 atoms): 434 s on 16 vCPUs (Intel Xeon).", "rev-vdW-DF2 single points on 3 structures in our DFT code, with a search for lower electronic states (72 atoms): 2,169 s on 16 vCPUs (Intel Xeon).", "RPBE single points on 3 structures in our DFT code, with a search for lower electronic states (72 atoms): 2,138 s on 16 vCPUs (Intel Xeon).", "r²SCAN+rVV10 force constants by finite differences in our DFT code, 4 runs (64 to 72 atoms): 544 to 3,957 s each on 16 vCPUs (AMD EPYC, Intel Xeon).", "r²SCAN+rVV10 force constants by finite differences in our DFT code (8 atoms): 317 s on 8 vCPUs (Intel Xeon)."]}